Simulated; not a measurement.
{"formula": "SrCeZn4", "space_group": "Imm2", "property": "plasma frequency and Fermi velocity", "method": {"name": "r²SCAN", "program": "The DFT code and BoltzTraP2 26.3.1", "known_error": "In our tests on 28 metals, its plasma frequencies missed the measured ones by 13% in the median and were mostly too high, most of all in the magnets Fe and FeSn, at 1.7 and 2.6 times the measured."}, "notes": ["BoltzTraP2 interpolated the bands from 1177 irreducible k-points. The sums over the Fermi surface are at 300 K, without spin–orbit coupling. The plasma frequency is Drude's, unscreened. All electrons are taken to have one mean free path λ, which isn't calculated. Correlations that make electrons heavier are left out.", "These are the figures of the magnetic order that is given, and can change much with that order.", "Where Ce's 4f states lie at the Fermi level, their correlation can make the real velocity and plasma frequency far lower.", "The remaining notes are on the crystal's structure and ground state.", "r²SCAN leaves the 4f electron of trivalent Ce at the Fermi level, which can make an insulator a metal. A partly filled 4f shell has several states in r²SCAN, and a calculation can end in one that is up to 0.1 eV per atom above the lowest.", "r²SCAN can give a metal moments that are too large, or that the real one lacks, and can choose the wrong order."], "values": {"plasma_frequency_eV": 3.08, "rms_fermi_velocity_1e5_m_per_s": 3.19, "resistivity_times_mean_free_path_1e-16_ohm_m2": 19.4, "lowest_plasma_frequency_eV": 2.77, "highest_plasma_frequency_eV": 3.44, "resistivity_times_mean_free_path_along_best_axis_1e-16_ohm_m2": 17.2, "resistivity_times_mean_free_path_along_worst_axis_1e-16_ohm_m2": 20.9, "spin_polarisation_of_current_percent": -17}, "structure": {"cell": {"a": 4.603, "b": 7.621, "c": 7.679}, "sites": [["Sr", "2a", 0, 0, 0], ["Ce", "2b", 0, 0.5, 0.0743], ["Zn", "4d", 0, 0.1867, 0.3751], ["Zn", "4d", 0, 0.2939, 0.7075]], "relaxed_in": "r²SCAN", "starting_structure": "a calculated one from the Open Quantum Materials Database"}, "ground_state": {"method": "r²SCAN", "program": "dft", "energy_above_hull_meV_per_atom": 12, "magnetic_order": "ferromagnetic", "kind_of_order_is_decided_in_this_method": false}, "notes_on_the_results": {"notes": ["The plasma frequency is 3.44 eV along a, 3.00 along c and 2.77 along b, with a root mean square of 3.08.", "The resistivity times λ is 17.2 × 10⁻¹⁶ Ω m² along a, 20.6 along b and 20.9 along c, with a harmonic mean of 19.4.", "The mean plasma frequency is 1.98 eV for the majority spin and 2.36 eV for the minority spin, which add in squares. In these sums the two spins have 0.39 and 0.41 states per eV and atom, with root-mean-square velocities of 2.94 and 3.42 × 10⁵ m/s. With one relaxation time, the current's spin polarisation is 17%, in favour of the minority spin."]}, "run_times": {"this_property": ["r²SCAN single point with band energies, 5 runs (6 atoms, 792 k-points, spin-polarised): from 2.2 min (bands at 172 k-points) to 5.7 min (bands at 398 k-points) on 16 vCPUs, summing to 20 min.", "BoltzTraP2, band interpolation and Boltzmann transport, 3 runs (6 atoms, 9 bands): from 4 s (172 irreducible k-points) to 8 s (1,177 irreducible k-points) on 4 vCPUs (AMD EPYC), summing to 17 s.", "Together these used 5.4 vCPU-hours."]}}